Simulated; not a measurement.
{"formula": "RbNaOsO4", "space_group": "I-4", "property": "spin–orbit splittings at the band edges", "method": {"name": "r²SCAN with spin–orbit coupling", "program": "dft", "known_error": "In our tests on 11 semiconductors with no atom heavier than tellurium, r²SCAN's split-off energies were typically 5% under the measured ones (in Carrier and Wei, arXiv:cond-mat/0403409), while its gaps are usually too narrow, and its spin splittings have had only one test against measurement (Sakano et al., arXiv:1205.3005)."}, "notes": ["The bands, and so the gap, were made self-consistent with spin–orbit coupling, with no atom moved.", "Coordinates of k are in the reciprocal axes of the conventional cell.", "The remaining notes are on the crystal's structure and ground state.", "The gap in r²SCAN is typically 20 to 30% too narrow, by our tests."], "caution": "Some of these results are doubtful; see the notes after them.", "structure": {"cell": {"a": 6.183, "c": 7.692}, "sites": [["Rb", "2a", 0, 0, 0], ["Na", "2b", 0, 0, 0.5], ["Os", "2c", 0, 0.5, 0.25], ["O", "8g", 0.1391, 0.2661, 0.3232]], "relaxed_in": "r²SCAN", "starting_structure": "a calculated one from the Alexandria database"}, "values": {"r²SCAN_gap_without_the_coupling_eV": 1.48, "r²SCAN_gap_with_the_coupling_eV": 1.44, "valence_top_at": "near k = (0.33, 0.33, 0)", "conduction_bottom_at": "near k = (0.06, 0.06, 1)", "valence_spin_splitting_meV": 36, "conduction_spin_splitting_meV": 36, "conduction_spin_splitting_coefficient_α_eV_Å": 0.2}, "ground_state": {"method": "r²SCAN", "program": "dft", "energy_above_hull_meV_per_atom": 95, "magnetic_order": "none"}, "notes_on_the_results": {"notes": ["r²SCAN's gap with the coupling, 1.44 eV, is well under HSE06's with spin–orbit coupling, 2.57, which can make the spin splittings many times too large.", "Without the coupling, neither edge is a threefold level that lies clear of the other bands, so no split-off energy is given.", "Spins at the valence edge: the band's two branches lie 36 meV apart. The edge is a valley away from the k-points at which time reversal makes them meet, so it has no linear coefficient. Of such points the band comes nearest to the edge at the zone-boundary point k = (0.5, 0.5, 0), 12 meV lower, near which its branches part by 2αk, with α of 0.09 eV Å along [1 1 0] and next to nothing across it.", "Spins at the conduction edge: the band's two branches lie 36 meV apart. The edge lies 0.090 Å⁻¹ from the zone-boundary point k = (0, 0, 1), where time reversal makes them meet, and 7.8 meV lower than the band there. Near that point they part by 2αk, with a linear coefficient α of 0.20 eV Å across [0 0 1] and next to nothing along it. The spins turn the opposite way to k as k goes round the point, in Dresselhaus's pattern. Their component along any one axis makes up at most 50% of their squared length, with each direction of k weighted by its splitting squared. Rashba's pattern makes up 0% of the spins' squared length, with the same weights."]}, "run_times": {"this_property": ["r²SCAN+SOC single point with band energies (7 atoms, 4×4×4 k-mesh, with a search for the band edges over many further k-points): 15 s on 16 vCPUs (Intel Xeon)."]}}